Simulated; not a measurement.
{"material": "amorphous B₃₁Si₃₁Na₂₅P₁₃ oxide", "family": "silicate glasses and oxynitrides", "design": {"base": "Si", "second": "B", "second_percent": 31, "third": "Na", "third_percent": 25, "fourth": "P", "fourth_percent": 13, "nitrogen": 0}, "nominal_atomic_percent": {"B": 12.23, "Na": 9.86, "O": 60.55, "P": 5.13, "Si": 12.23}, "method": "The learned potential PET-MAD-S 1.6 cooled 6 melts of about 98 atoms (starting temperature 3700 to 4400 K) at 100 to 120 K/ps, with its pressure corrected to DFT's, to 45% of their starting temperature, and then to 300 K in a few ps. r²SCAN+rVV10 then relaxed each glass's atoms and volume at 0 K. Springs kept the hot anions from pairing. So fast a quench leaves more disorder than a real glass has, and the composition may really crystallise or unmix. VASP then calculated the cells in r²SCAN+rVV10 at one k-point, without spin. A cell counts as relaxed if no force is over 0.15 eV/Å. A learned potential proposes how the ions follow a strain or a field, and directions in which it slides are pinned. That can leave one cell's modulus a fifth too high. The moduli are Voigt's averages, an upper bound. Neighbours are counted within 1.32 times the cation's usual distance to its three nearest anions, and their means are over the cations. The mean bond length averages each kind of bond's median. The formation energy is from the elements' crystals and molecules, whose runs had their own cutoff and k-meshes, with no correction. The electrons' responses are plain r²SCAN's. The spectrum is of independent electrons on a finer mesh, with the empty bands raised by HSE06's shift. Tauc's line is fitted where α is 30,000 to 200,000 per cm, and no gap is given where it ends well below the cells' lowest transitions. The index is at 633 nm, from ε∞ in a finite field, with that spectrum's dispersion.", "check_against_measurements": {"summary": "Against measurements on dense films and bulk glasses of oxides and oxynitrides, this method's mean error, and its root-mean-square error in a change, were: density 1% low and 5% (45 cases); Young's modulus 18% low and 21% (29 cases); index 1% high and 3% (34 cases); dielectric constant κ 3% low and 37% (76 cases); Tauc gap 13% low and 23% (31 cases, and 1 with no value). Over amorphous materials of all sorts, they were 1% high and 2% for 50 bond lengths, and 1% high and 13% for 53 coordination numbers. No formation energy or thermal conductivity was compared.", "properties": {"density": {"bar": "met", "least_change_taken_as_resolved": "12%"}, "Young's modulus": {"bar": "missed, with an error in a change of 21% (23% among films), against a bar of 11% and 64% for predicting no change", "least_change_taken_as_resolved": "26%"}, "refractive index": {"bar": "missed, with an error in a change of 4.1% among films, against a bar of 3.5% and 19% for predicting no change", "least_change_taken_as_resolved": "7%"}, "dielectric constant κ": {"bar": "missed, with an error in a change of 37% (45% among films), against a bar of 15% and 90% for predicting no change", "least_change_taken_as_resolved": "57%"}, "Tauc gap": {"bar": "missed, with an error in a change of 23%, against a bar of 9% and 39% for predicting no change", "least_change_taken_as_resolved": "26%"}, "mean bond length": {"bar": "missed, with an error in a change of 2.7% among films, against a bar of 2% and 22% for predicting no change", "least_change_taken_as_resolved": "4%"}, "mean coordination number": {"bar": "missed, with an error in a change of 13% (15% among films), against a bar of 10% and 69% for predicting no change", "least_change_taken_as_resolved": "17%"}}}, "density_g_per_cm3": {"mean": 2.209, "standard_error": 0.052, "cells": 6}, "youngs_modulus_gpa": {"mean": 38.169, "standard_error": 4.67, "cells": 5}, "refractive_index": {"mean": 1.47, "standard_error": 0.016, "cells": 4}, "static_dielectric_constant": {"mean": 4.917, "standard_error": 0.228, "cells": 4}, "tauc_gap_ev": {"mean": 6.878, "standard_error": 0.049, "cells": 4}, "mean_coordination": {"mean": 4.052, "standard_error": 0.048, "cells": 6}, "mean_bond_length_angstrom": {"mean": 1.811, "standard_error": 0.012, "cells": 6}, "formation_energy_ev_per_atom": {"mean": -2.628, "standard_error": 0.005, "cells": 6}, "reuss_lower_bound_on_youngs_modulus_gpa": 29.383, "neighbours": {"B": {"O": {"number": 3.208, "median_distance_angstrom": 1.387}}, "Na": {"O": {"number": 5.155, "median_distance_angstrom": 2.426}}, "O": {"B": {"number": 0.649, "median_distance_angstrom": 1.387}, "Na": {"number": 0.84, "median_distance_angstrom": 2.426}, "P": {"number": 0.337, "median_distance_angstrom": 1.548}, "Si": {"number": 0.815, "median_distance_angstrom": 1.624}}, "P": {"O": {"number": 4.0, "median_distance_angstrom": 1.548}}, "Si": {"O": {"number": 4.028, "median_distance_angstrom": 1.624}}}, "spectrum": {"note": "Near and below the gap it includes the defect states that so fast a quench leaves.", "photon_energy_ev": [5.9, 6.4, 6.9, 7.4, 7.9, 8.4, 8.9, 9.4, 9.9], "epsilon_2": [0.008, 0.023, 0.059, 0.098, 0.167, 0.317, 0.5, 0.841, 1.214]}, "notes_on_the_results": {"remarks": ["Cell 4 gave no elastic constants. They came out unstable, which this method's noise can cause.", "HSE06's highest filled and lowest empty levels at Γ, which may be a defect's, lie 5.76, 5.90, 5.98, 5.35 eV apart in the cells. It puts the six levels on each side of the gap 1.05 eV further apart, on average, than r²SCAN does.", "Tauc's line is fitted to the cells' mean r²SCAN spectrum of independent electrons, raised by that much, where α is 30,000 to 200,000 cm⁻¹. α first reaches 10,000 cm⁻¹ at 6.80 eV and 100,000 cm⁻¹ at 8.65 eV.", "The cells' own indices are 1.443, 1.514, 1.456, 1.468, and those cells' mean density is 2.211 g/cm³."]}, "run_times": ["melt and quench on the learned potential PET-MAD-S 1.6 (with VASP's single points, to correct its pressure), 6 runs (96 to 101 atoms): 4,830 to 8,516 s each on 4 vCPUs (AMD EPYC, Intel Xeon).", "r²SCAN+rVV10 relaxation in VASP, 6 runs (96 to 101 atoms): 375 to 1,699 s each on 16 vCPUs (AMD EPYC, Intel Xeon).", "r²SCAN response to a field in VASP, 4 runs (96 to 101 atoms): 1,073 to 1,647 s each on 16 vCPUs (AMD EPYC).", "r²SCAN response to a field in VASP (again, by damped steps, as the Born charges had missed their sum rule), 3 runs (97 to 101 atoms): 1,674 to 2,344 s each on 16 vCPUs (AMD EPYC).", "r²SCAN+rVV10 force constants in VASP, 4 runs (96 to 101 atoms): 726 to 1,093 s each on 16 vCPUs (Intel Xeon).", "r²SCAN+rVV10 elastic constants in VASP, 5 runs (96 to 101 atoms): 1,822 to 2,422 s each on 16 vCPUs (AMD EPYC).", "HSE06 levels in VASP, 4 runs (96 to 101 atoms): 73 to 266 s each on 16 vCPUs (AMD EPYC, Intel Xeon).", "r²SCAN optical spectrum in VASP, 4 runs (96 to 101 atoms): 527 to 660 s each on 16 vCPUs (AMD EPYC).", "r²SCAN+rVV10 elastic constants in VASP, with no result: 2,194 s on 16 vCPUs (Intel Xeon)."]}